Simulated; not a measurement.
{"formula": "Zr2(PO4)2(SO4)", "space_group": "Cc", "property": "band gap under pressure", "method": {"name": "r²SCAN, from cells of slightly less and more volume with the shape and atoms relaxed, at 0 K", "program": "dft", "known_error": "In our tests of r²SCAN on nine mostly stiff crystals without moments, the gap's dE/d ln V was on average 1.0 eV from the measured one and its dE/dP 7 meV per GPa, though a soft crystal's error per GPa can be many times that."}, "notes": ["The remaining notes are on the crystal's structure and ground state.", "The gap in r²SCAN is typically 20 to 30% too narrow, by our tests."], "caution": "Some of these results are doubtful; see the notes after them.", "values": {"gap_slope_with_pressure_meV_per_GPa": null, "gap_slope_with_log_volume_eV": null, "least_direct_gap_slope_with_log_volume_eV": null, "hydrostatic_bulk_modulus_GPa": null}, "structure": {"cell": {"a": 15.466, "b": 8.898, "c": 9.216, "beta": 124.3}, "sites": [["Zr", "4a", 0, 0.2393, 0], ["Zr", "4a", 0.2169, 0.2518, 0.6483], ["P", "4a", 0.1085, 0.033, 0.8243], ["P", "4a", 0.2477, 0.3913, 0.3254], ["S", "4a", 0.4648, 0.1057, 0.8234], ["O", "4a", 0.0387, 0.1336, 0.853], ["O", "4a", 0.0355, 0.0635, 0.1614], ["O", "4a", 0.0579, 0.3274, 0.4793], ["O", "4a", 0.1487, 0.3231, 0.1654], ["O", "4a", 0.1763, 0.0676, 0.4838], ["O", "4a", 0.1766, 0.1316, 0.7917], ["O", "4a", 0.248, 0.3662, 0.4901], ["O", "4a", 0.2494, 0.4394, 0.7962], ["O", "4a", 0.3449, 0.3175, 0.3511], ["O", "4a", 0.3729, 0.1762, 0.8057], ["O", "4a", 0.4616, 0.0566, 0.348], ["O", "4a", 0.4633, 0.1311, 0.6653]], "relaxed_in": "r²SCAN", "starting_structure": "a calculated one from the Materials Project"}, "ground_state": {"method": "r²SCAN", "program": "dft", "energy_above_hull_meV_per_atom": 0, "band_gap_eV": 4.98, "magnetic_order": "none"}, "notes_on_the_results": {"notes": ["Under pressure the structure rearranges, with atoms moving by up to 0.12 Å, so the numbers that follow may be far off, and don't count as results. With 2% less and more volume (steps of 0.02 in ln V), and the shape and atoms relaxed, the pressure changes by +0.96 and −1.51 GPa, which is a bulk modulus of 61.7 GPa. Each 1% of volume changes a by −0.06%, b by −0.01% and c by 0.62%, and the angles too. The r²SCAN gap changes by +44 meV when squeezed and by −57 meV when stretched. Those make no single slope. The squeezed side alone gives a dE/d ln V of −2.19 eV and the stretched side −2.85, and neither counts as a result. The least direct gap changes by +45 meV when squeezed and by −60 meV when stretched. Those make no single slope. The squeezed side alone gives a dE/d ln V of −2.24 eV and the stretched side −3.01, and neither counts as a result."]}, "run_times": {"this_property": ["r²SCAN relaxation in a fixed cell, 7 runs (34 atoms, 72 k-points): from 52 s (6 steps) to 82 s (7 steps) on 16 vCPUs (AMD EPYC), summing to 7.3 min.", "r²SCAN single point with band energies, 3 runs (34 atoms, 24 k-points, bands at 37 k-points): 23 to 26 s each on 16 vCPUs (AMD EPYC), summing to 74 s.", "Together these used 2.3 vCPU-hours."]}}